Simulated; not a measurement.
{"formula": "MnInBr2Cl", "space_group": "P2_1/m", "property": "band gap", "method": {"name": "HSE06, without phonons or spin–orbit coupling", "program": "dft", "known_error": "We have no test on such magnets, and in our tests on 44 magnetic insulators of 3d metals HSE06 missed the measured gap by 0.7 eV on average."}, "notes": ["Whether the gap is direct is judged in the zone of the magnetic cell, which is twice as large as the crystal's primitive cell and folds its bands.", "Excitations within a partly filled d shell can absorb light far below this gap.", "HSE06 with spin–orbit coupling isn't set up here for magnets.", "Spin–orbit coupling, which is left out, may change this gap.", "The remaining notes are on the crystal's structure and ground state.", "r²SCAN+U+rVV10 can choose the wrong magnetic order, or give one to a crystal that really has none."], "structure": {"cell": {"a": 8.622, "b": 3.933, "c": 8.91, "beta": 104.28}, "sites": [["Mn", "2e", 0.1761, 0.25, 0.1399], ["In", "2e", 0.6434, 0.25, 0.3251], ["Br", "2e", 0.0322, 0.25, 0.8266], ["Br", "2e", 0.6328, 0.25, 0.9106], ["Cl", "2e", 0.3207, 0.25, 0.4166]], "relaxed_in": "r²SCAN+U+rVV10 (U = 1.7 eV on Mn)", "starting_structure": "a calculated one from the Alexandria database"}, "values": {"band_gap_eV": 3.54, "gap_type": "indirect", "least_direct_gap_eV": 3.84, "band_gap_with_spin_orbit_eV": null, "sizes_of_the_largest_moments_within_atomic_spheres_μB": {"Mn": 4.45}}, "ground_state": {"method": "r²SCAN+U+rVV10", "program": "dft", "energy_above_hull_meV_per_atom": 45, "band_gap_eV": 3.04, "magnetic_order": "antiferromagnetic"}, "run_times": {"this_property": ["HSE06 single point with band energies (20 atoms, 15 k-points, bands at 10 k-points, spin-polarised): 44 s on 16 vCPUs (Intel Xeon)."]}}